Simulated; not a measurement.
{"formula": "Ba2TiVS6", "space_group": "C2/m", "property": "relaxed structure and formation energy", "method": {"name": "r²SCAN", "program": "dft", "known_error": "On compounds other than oxides and halides in our tests, it missed measured formation enthalpies by 0.06 eV per atom and volumes by 1.6% on average. Its competing phases and elements may have used any of our builds. Put on one zero, their energies agreed within 0.13 meV per atom in nine of ten, but about one magnetic run in fifty ended in another state."}, "notes": ["A learned potential took the relaxation's first steps, and DFT finished it. No distortion of lower symmetry was looked for, except any that an order of spins or orbitals brings, so the crystal may be unstable against one.", "The hull is built from a list of measured and predicted phases of these elements, in the same method. Most of those were relaxed by a learned potential and then loosely by DFT, which in a few left the potential's cell as it was.", "In our tests the cohesive energies of 22 transition metals missed by 0.4 eV per atom on average, and a compound carries its elements' errors in proportion.", "A label such as Ba1 counts that element's sites, in the structure's order.", "r²SCAN can choose the wrong magnetic order, or give one to a crystal that really has none."], "caution": "Some of these results are doubtful; see the notes after them.", "structure": {"cell": {"a": 30.667, "b": 6.784, "c": 22.914, "beta": 130.36}, "sites": [["Ba", "4i", 0.047, 0, 0.7362], ["Ba", "4i", 0.0935, 0, 0.5254], ["Ba", "4i", 0.1541, 0, 0.2195], ["Ba", "4i", 0.2013, 0, 0.0203], ["Ba", "4i", 0.3002, 0, 0.4852], ["Ba", "4i", 0.3438, 0, 0.2877], ["Ba", "4i", 0.4016, 0, 0.9674], ["Ba", "4i", 0.449, 0, 0.76], ["Ti", "2a", 0, 0, 0], ["Ti", "2d", 0, 0.5, 0.5], ["Ti", "4i", 0.1184, 0, 0.3723], ["Ti", "4i", 0.2583, 0, 0.7502], ["Ti", "4i", 0.3729, 0, 0.1151], ["V", "4i", 0.0246, 0, 0.8989], ["V", "4i", 0.2057, 0, 0.8268], ["V", "4i", 0.2769, 0, 0.6377], ["V", "4i", 0.4802, 0, 0.608], ["S", "4i", 0.0437, 0, 0.2389], ["S", "4i", 0.0943, 0, 0.0384], ["S", "4i", 0.1533, 0, 0.7043], ["S", "4i", 0.2062, 0, 0.5081], ["S", "4i", 0.2896, 0, 0.9937], ["S", "4i", 0.3469, 0, 0.7861], ["S", "4i", 0.4088, 0, 0.47], ["S", "4i", 0.4574, 0, 0.2606], ["S", "8j", 0.025, 0.2452, 0.0943], ["S", "8j", 0.0296, 0.2554, 0.5972], ["S", "8j", 0.0805, 0.2529, 0.3947], ["S", "8j", 0.0828, 0.2454, 0.8969], ["S", "8j", 0.1669, 0.2494, 0.8436], ["S", "8j", 0.1714, 0.2479, 0.3554], ["S", "8j", 0.2238, 0.2419, 0.6548], ["S", "8j", 0.2263, 0.2695, 0.1563]], "relaxed_in": "r²SCAN", "before_relaxation": {"source": "a calculated one from the Alexandria database", "space_group": "R-3m", "cell": {"a": 6.808, "c": 33.724}, "sites": [["Ba", "6c", 0, 0, 0.1241], ["Ba", "6c", 0, 0, 0.2911], ["Ti", "3a", 0, 0, 0], ["Ti", "3b", 0, 0, 0.5], ["V", "6c", 0, 0, 0.4126], ["S", "18h", 0.1628, 0.8372, 0.4562], ["S", "18h", 0.1659, 0.8341, 0.6255]]}}, "values": {"formation_energy_eV_per_atom": -1.758, "energy_above_hull_meV_per_atom": 55, "cohesive_energy_eV_per_atom": 4.87, "band_gap_eV": 0.07, "gap_is_direct": false, "least_direct_gap_eV": 0.13, "density_g_per_cm3": 4.14, "volume_Å3_per_atom": 22.7, "magnetic_order": "ferromagnetic", "kind_of_order_is_decided_in_this_method": false, "net_moment_μB_per_formula_unit": 1.0, "dimensions_of_bonding": 3, "is_polar": false, "nearest_neighbours_Å": {"V–S": 2.15, "Ti–S": 2.25, "Ba–S": 3.14}, "neighbours": {"Ba1, Ba5, Ba6 and Ba8": "12 S at 3.18 to 3.91 Å", "Ba2, Ba3 and Ba4": "12 S at 3.14 to 3.85 Å", "Ba7": "12 S at 3.31 to 3.85 Å [BaS₁₂ anticuboctahedron]", "Ti1, Ti2 and Ti4": "6 S at 2.27 to 2.66 Å and 2 V at 2.86 to 3.06 Å [TiS₆ octahedron, uneven bonds, angles 80 to 100°]", "Ti3": "6 S at 2.31 to 2.54 Å [TiS₆ octahedron, angles 83 to 96°]", "Ti5": "6 S at 2.25 to 2.60 Å [TiS₆ octahedron, uneven bonds, angles 81 to 98°]", "V1, V3 and V4": "6 S at 2.27 to 2.59 Å and 1 Ti at 2.86 to 2.98 Å [VS₆ octahedron, uneven bonds, angles 81 to 98°]", "V2": "6 S (5 at 2.15 to 2.43 and 1 at 2.91 Å) [VS₆ octahedron, uneven bonds, angles 80 to 101°]", "S1, S2, S4, S7, S9, S10, S11, S12, S14 and S15": "1 Ti at 2.31 to 2.54 Å, 1 V at 2.27 to 2.51 Å (Ti–S–V 72 to 174°) and 4 Ba at 3.18 to 3.77 Å", "S3 and S13": "1 V at 2.15 to 2.24 Å, 1 Ti at 2.60 to 2.66 Å (V–S–Ti 78 to 169°) and 4 Ba at 3.23 to 3.85 Å", "S5": "1 Ti at 2.25 Å, 1 V at 2.91 Å and 4 Ba (1 at 3.14, 2 at 3.44 and 1 at 3.85 Å)", "S6": "1 Ti at 2.27 Å, 1 V at 2.59 Å (Ti–S–V 75°) and 4 Ba (1 at 3.32, 2 at 3.39 and 1 at 3.55 Å)", "S8 and S16": "1 V at 2.29 to 2.43 Å, 1 Ti at 2.44 to 2.58 Å (V–S–Ti 78 to 169°) and 4 Ba (3 at 3.20 to 3.40 and 1 at 3.81 to 3.91 Å)"}, "shortest_distances_of_other_pairs_Å": {"Ba–V": 3.86, "Ba–Ti": 3.95}, "lowest_mixture_of_other_formulas": [{"formula": "BaTiS3", "space_group": "Cc", "share_of_atoms": 0.5, "formation_energy_eV_per_atom": -1.951, "structure_is_from": "Alexandria"}, {"formula": "Ba3V2S7", "space_group": "P6_3", "share_of_atoms": 0.24, "formation_energy_eV_per_atom": -1.826, "structure_is_by_analogy": true}, {"formula": "Ba3V2S8", "space_group": "R-3m", "share_of_atoms": 0.173, "formation_energy_eV_per_atom": -1.705, "structure_is_from": "OQMD"}, {"formula": "V5S8", "space_group": "C2/m", "share_of_atoms": 0.087, "formation_energy_eV_per_atom": -1.2, "structure_is_from": "the Materials Project"}], "energy_above_that_mixture_meV_per_atom": 55}, "notes_on_the_results": {"notes": ["The crystal's relaxation began in space group R-3m with 20 atoms in the primitive cell, and didn't keep that symmetry.", "Through its 12 S, each Ba shares faces with 7 Ba, 3 to 4 Ti and 3 to 4 V, and corners with 9 Ba, 0 to 3 Ti and 0 to 3 V. Through their 6 S, Ti1, Ti2 and Ti4 each share faces with 6 Ba and 2 V, and corners with 6 Ba. Through their 6 S, Ti3 and Ti5 each share faces with 8 Ba, and corners with 6 V. Through its 6 S, each V shares faces with 7 Ba and 1 Ti, and corners with 3 Ba and 3 Ti.", "The formation energy is relative to bcc Ba, ω-Ti (lower in r²SCAN than its usual form), bcc V and orthorhombic S₈.", "Another structure of this formula, one from the Materials Project in space group P-3m1, lies 27 meV per atom below the crystal. That structure has a formation energy of −1.785 eV per atom and 22.7 Å³ per atom, and is listed with 10 atoms in its primitive cell. On its own mesh of k-points, that structure's gap is 0.3 eV in r²SCAN (a full calculation may find another magnetic order, and a gap that differs by about 1 eV).", "The magnetic order is undecided, since the lowest states are too close to rank with confidence.", "The band gap is indirect, from a point near k = (0.92, 0.37, −0.33) to the zone-boundary point k = (1, 0, −0.5). Both edges of the gap belong to the majority spin. The least direct gap within one spin lies at Γ. Here k is in the reciprocal axes of the conventional cell.", "Calculated moments can open a gap as narrow as this crystal's in one that is really a metal, as r²SCAN's do in TaSe₂, though a real gap may also be wider."]}, "run_times": {"relaxation_and_ground_state": ["The learned potential PET-OMat, first guess at the structure, which DFT may not use (20 atoms): 14 s on 4 vCPUs (Intel Xeon).", "r²SCAN single point, 3 runs (20 atoms): from 21 s (108 k-points, light settings) to 31 s (49 k-points, spin-polarised, light settings) on 4 vCPUs (Intel Xeon), summing to 78 s.", "r²SCAN single point, 20 runs (spin-polarised): from 7 s (20 atoms, 49 k-points, light settings) to 5.2 min (80 atoms, 64 k-points) on 16 vCPUs, summing to 26 min.", "r²SCAN relaxation, 5 runs (spin-polarised): from 21 s (20 atoms, 108 k-points, 6 steps) to 16 min (80 atoms, 24 k-points, 28 steps) on 16 vCPUs (AMD EPYC), summing to 24 min.", "r²SCAN single point with band energies, 2 runs (80 atoms, 60 k-points, spin-polarised): 5.6 min (bands at 36 k-points) and 11 min (bands at 65 k-points) on 16 vCPUs (Intel Xeon).", "Together these used 18 vCPU-hours."]}}